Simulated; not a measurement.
{"formula": "Rb2Te2Se3", "space_group": "C2/m", "property": "electric field gradients and quadrupole couplings", "method": {"name": "r²SCAN+rVV10", "program": "dft", "known_error": "In our tests on 74 crystals, 83 quadrupole couplings of various elements lay typically 10% from the measured ones, and within 25% four times in five, though small ones can be far off."}, "notes": ["The gradients are for atoms at rest. Vzz is the tensor's principal value of largest size. A coupling is the size of eQVzz/h, for the isotope's tabulated quadrupole moment Q (Stone, IAEA, INDC(NDS)-0833, 2021). A site's number counts its element's sites in the structure's order.", "Spin–orbit coupling is left out, which can move the gradients at and beside Te. In our tests it moved some heavy elements' by next to nothing, and Bi's in Bi₂Se₃ by over half."], "caution": "Some of these results are doubtful; see the notes after them.", "structure": {"cell": {"a": 13.796, "b": 5.204, "c": 7.176, "beta": 103.32}, "sites": [["Rb", "4i", 0.3577, 0, 0.7843], ["Te", "4i", 0.0829, 0, 0.6873], ["Se", "2a", 0, 0, 0], ["Se", "4i", 0.3546, 0, 0.2971]], "relaxed_in": "r²SCAN+rVV10", "starting_structure": "a calculated one from the Alexandria database"}, "values": {"sites": {"Rb": {"Vzz_1e21_V_per_m2": -1.84, "asymmetry": 0.97, "Vzz_axis": "at 58° to its shortest bond (to Se)", "isotope": "87Rb", "quadrupole_coupling_size_MHz": 5.94, "highest_NQR_line_MHz": 3.4}, "Te": {"Vzz_1e21_V_per_m2": -39.4, "asymmetry": 0.83}, "Se1": {"Vzz_1e21_V_per_m2": 63.5, "asymmetry": 0.2}, "Se2": {"Vzz_1e21_V_per_m2": 44.5, "asymmetry": 0.38}}}, "ground_state": {"method": "r²SCAN+rVV10", "program": "dft", "energy_above_hull_meV_per_atom": 91, "magnetic_order": "none"}, "notes_on_the_results": {"notes": ["At Te, Se1 and Se2, a coarser mesh of k-points may change the gradient by up to a quarter, or by 0.04 × 10²¹ V/m² where it is small.", "Where the asymmetry is near 1, Vzz's sign and axis say little.", "The remaining notes are on the crystal's structure and ground state.", "Started from a learned potential's guess instead, DFT relaxes the crystal into another form, with space group C2/m and 35.08 Å³ per atom, which is 19 meV per atom lower.", "Another structure of this formula, one from Alexandria in space group C2/m too but with its atoms arranged differently, lies 19 meV per atom below the crystal."]}, "run_times": {"this_property": ["r²SCAN+rVV10 single point with electric field gradients, 2 runs (7 atoms): 20 s (768 k-points) and 41 s (1,728 k-points) on 16 vCPUs (Intel Xeon)."]}}